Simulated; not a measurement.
{"material": "SrSn₀.₅Ti₀.₅O₃/Sr₀.₅Pb₀.₅TiO₃ on KTaO₃(001)", "family": "junctions of perovskite oxides", "design": {"substrate": "KTaO3", "face": "001", "first": "SrSn0.5Ti0.5O3", "second": "Sr0.5Pb0.5TiO3"}, "junction": "SrSn₀.₅Ti₀.₅O₃/Sr₀.₅Pb₀.₅TiO₃ on KTaO₃(001)", "structure": "perovskite", "substrate": "KTaO₃", "face": "(001)", "method": {"program": "dft", "version": "0.2.0 for most permittivities and relaxations of superlattices", "settings": "PAW at 520 eV. Each layer is relaxed in r²SCAN as a strained bulk crystal. Its band edges are those of a dielectric-dependent hybrid, which is PBE0 with its share of exact exchange set once to the inverse of the layer's electronic permittivity in r²SCAN. r²SCAN adds the shifts from a finer k-mesh and from spin–orbit coupling. The potentials at the atoms of an r²SCAN superlattice line up the two layers, whose middles are held while the interfaces relax, and the barriers are the mean of its two interfaces'."}, "check_against_measurements": {"summary": "The barrier for holes was compared with five measured junctions (Schafranek et al., 2011; Treske et al., 2015; Baniecki et al., 2017; Kim et al., 2019; Hoffmann et al., 2026), which are too few for a verdict. Two of the five are photoemission values that their authors think 0.3 and 0.4 eV too small, and two more junctions were left out since laboratories disagree. Its mean error was 0.58 eV in a value, more than the measured values' mean size of 0.34 eV, and 0.43 eV in a change between two junctions, which beats predicting no change (0.73 eV) only through one of the five. Two barriers calculated as 1.1 eV were measured as 0.16 and 0.30 eV, and one calculated as −0.54 eV as 0.15 eV. HSE06, which hadn't been chosen beforehand, did better on the same five, with 0.37 eV in a value and 0.16 eV in a change. The barrier for electrons did worse than predicting no change, with a mean error of 1.2 eV on six junctions, whose values were derived from valence offsets and gaps, or from tunnelling fits that their authors call underestimates (Kim et al., 2017 and 2019; Cho et al., 2021). Alloys and the gaps are unchecked.", "properties": {"barrier for holes": {"bar": "missed, with too few cases, an error in a change of 0.43 eV, against a bar of 0.35 and 0.73 for predicting no change, and an error in a value of 0.58 eV, against a bar of 0.17", "least_change_taken_as_resolved": "0.75 eV"}}, "failed": {"barrier for electrons": "an error in a change of 0.83 eV, against a bar of 0.13 and 0.27 for predicting no change"}}, "warnings": "An alloy is one small ordered cell, the interfaces are undoped, and the atoms don't vibrate. Whether a layer could be grown, or would relax its strain, separate or take another structure, is untested. Each bulk layer keeps a centre of inversion, so a ferroelectric is calculated unpolarised. The superlattice's free planes can polarise. In five junctions with a titanate, barring their moves in the plane changed the r²SCAN line-up by up to 0.05 eV. Relaxed in the DFT code's r²SCAN, eleven alloys' lattice constants lay from 0.1% below to 0.8% above the interpolated ones, so an alloy's strains can be out by that much. Two B cations in equal amounts are in rock-salt order, whose gap may be far from a random alloy's. The layers share an AO plane at one interface and a BO₂ plane at the other, and the barriers are the mean of the two. Those planes leave no charge even where the cations' valences differ, so any electron gas is left out.", "definitions": "The barrier for electrons is the second layer's conduction edge less the first's, and that for holes is the first's valence edge less the second's. Of the four methods, the last is the result, and the only one that the check against measurements speaks of. The substrate only sets the lattice in the plane. Strain is positive under tension, against a lattice that in an alloy is interpolated linearly between calculated ones.", "barriers_from_the_first_layer_into_the_second_eV": {"r²SCAN": {"electrons": -1.105, "holes": -0.634}, "HSE06": {"electrons": -1.063, "holes": -0.978}, "dielectric-dependent hybrid": {"electrons": -1.294, "holes": -1.25}, "that hybrid with spin–orbit coupling": {"electrons": -1.313, "holes": -1.26}}, "calculated_alignment": "straddling (type I)", "layers": [{"material": "SrSn₀.₅Ti₀.₅O₃", "is_an_ordered_model_of_an_alloy": true, "strains_along_the_cell_vectors_in_the_plane_percent": [0.36, 0.36], "principal_strains_in_the_plane_percent": [0.36, 0.36], "strain_along_the_growth_percent": -0.35, "mean_bonds_A": {"Sn–O": 2.052, "Ti–O": 1.962}, "mean_B_O_B_angles_degrees": {"in the plane": 166.2, "across the plane": 163.4}, "electronic_permittivity_r2scan": 4.55, "share_of_exact_exchange": 0.22, "orbitals_of_the_edges_r2scan": {"valence": {"O 2p": 0.997}, "conduction": {"O 2s": 0.093, "O 2p": 0.078, "Sn 5s": 0.178, "Ti 3d": 0.646}}, "gap_eV": {"r²SCAN": 3.6, "HSE06": 4.728, "dielectric-dependent hybrid": 5.19, "that hybrid with spin–orbit coupling": 5.191}, "structure_before_relaxing_A": {"symbols": ["O", "O", "O", "O", "O", "O", "O", "O", "O", "O", "O", "O", "Sn", "Ti", "Ti", "Sn", "Sr", "Sr", "Sr", "Sr"], "cell": [[5.643, 0.0, 0.0], [0.0, 5.643, 0.0], [0.0, 0.0, 7.936076]], "positions": [[1.269675, 1.551825, -0.19838], [4.091175, 1.269675, 0.19838], [1.551825, 4.373325, -0.19838], [4.373325, 4.091175, 0.19838], [0.282181, 0.0, 1.984019], [2.539319, 2.8215, 1.984019], [1.269675, 1.551825, 4.166418], [4.091175, 1.269675, 3.769658], [1.551825, 4.373325, 4.166418], [4.373325, 4.091175, 3.769658], [-0.282181, 0.0, 5.952057], [3.103681, 2.8215, 5.952057], [0.0, 0.0, 0.0], [2.8215, 2.8215, 0.0], [0.0, 0.0, 3.968038], [2.8215, 2.8215, 3.968038], [2.8215, 0.0, 1.984019], [0.0, 2.8215, 1.984019], [2.8215, 0.0, 5.952057], [0.0, 2.8215, 5.952057]]}, "structure_after_relaxing_A": {"symbols": ["O", "O", "O", "O", "O", "O", "O", "O", "O", "O", "O", "O", "Sn", "Ti", "Ti", "Sn", "Sr", "Sr", "Sr", "Sr"], "cell": [[5.643, 0.0, 0.0], [0.0, 5.643, 0.0], [-0.007368, 0.0, 7.925453]], "positions": [[1.353115, 1.524858, 7.716053], [4.116224, 1.357916, 0.211437], [1.519408, 4.285084, 7.714016], [4.282517, 4.118142, 0.2094], [0.285483, 0.023238, 2.027443], [2.532333, 2.844738, 1.935283], [1.29104, 1.463584, 4.174163], [4.178299, 1.296642, 3.753327], [1.457333, 4.346358, 4.172126], [4.344592, 4.179416, 3.75129], [5.350149, -0.023238, 5.89801], [3.103299, 2.798262, 5.99017], [0.0, 0.0, -0.0], [2.8215, 2.8215, 0.0], [-0.003684, 0.0, 3.962726], [2.817816, 2.8215, 3.962726], [2.835832, -0.058301, 1.980848], [-0.018016, 2.763199, 1.981879], [2.7998, 0.058301, 5.944605], [0.010648, 2.879801, 5.943574]]}}, {"material": "Sr₀.₅Pb₀.₅TiO₃", "is_an_ordered_model_of_an_alloy": true, "strains_along_the_cell_vectors_in_the_plane_percent": [1.79, 1.79], "principal_strains_in_the_plane_percent": [1.79, 1.79], "strain_along_the_growth_percent": -1.26, "mean_bonds_A": {"Ti–O": 1.979}, "mean_B_O_B_angles_degrees": {"in the plane": 173.8, "across the plane": 171.5}, "electronic_permittivity_r2scan": 6.56, "share_of_exact_exchange": 0.152, "orbitals_of_the_edges_r2scan": {"valence": {"O 2p": 0.749, "Pb 6s": 0.248}, "conduction": {"O 2p": 0.006, "Ti 3d": 0.993}}, "gap_eV": {"r²SCAN": 1.862, "HSE06": 2.687, "dielectric-dependent hybrid": 2.646, "that hybrid with spin–orbit coupling": 2.618}, "structure_before_relaxing_A": {"symbols": ["O", "O", "O", "O", "O", "O", "O", "O", "O", "O", "O", "O", "Ti", "Ti", "Ti", "Ti", "Sr", "Pb", "Sr", "Pb"], "cell": [[5.643, 0.0, 0.0], [0.0, 5.643, 0.0], [0.0, 0.0, 7.757182]], "positions": [[1.269675, 1.551825, -0.193939], [4.091175, 1.269675, 0.193939], [1.551825, 4.373325, -0.193939], [4.373325, 4.091175, 0.193939], [0.282136, 0.0, 1.939295], [2.539364, 2.8215, 1.939295], [1.269675, 1.551825, 4.07253], [4.091175, 1.269675, 3.684651], [1.551825, 4.373325, 4.07253], [4.373325, 4.091175, 3.684651], [-0.282136, 0.0, 5.817886], [3.103636, 2.8215, 5.817886], [0.0, 0.0, 0.0], [2.8215, 2.8215, 0.0], [0.0, 0.0, 3.878591], [2.8215, 2.8215, 3.878591], [2.8215, 0.0, 1.939295], [0.0, 2.8215, 1.939295], [2.8215, 0.0, 5.817886], [0.0, 2.8215, 5.817886]]}, "structure_after_relaxing_A": {"symbols": ["O", "O", "O", "O", "O", "O", "O", "O", "O", "O", "O", "O", "Ti", "Ti", "Ti", "Ti", "Sr", "Pb", "Sr", "Pb"], "cell": [[5.643, 0.0, 0.0], [0.0, 5.643, 0.0], [0.0, 0.0, 7.741387]], "positions": [[1.424603, 1.39687, 7.629526], [4.214669, 1.393126, 0.099387], [1.428331, 4.249874, 7.642], [4.218397, 4.24613, 0.111861], [0.151615, 0.008432, 1.935347], [2.684405, 2.812428, 1.935347], [1.424603, 1.39687, 3.982554], [4.214669, 1.393126, 3.771306], [1.428331, 4.249874, 3.97008], [4.218397, 4.24613, 3.758833], [5.491385, -0.008432, 5.80604], [2.958595, 2.830572, 5.80604], [0.0, 0.0, -0.0], [2.8215, 2.8215, 0.0], [0.0, 0.0, 3.870693], [2.8215, 2.8215, 3.870693], [2.808075, 0.000904, 1.935347], [-0.037243, 2.822831, 1.935347], [2.834925, -0.000904, 5.80604], [0.037243, 2.820169, 5.80604]]}}], "superlattice": {"thicknesses_A": {"Sr₀.₅Pb₀.₅TiO₃": 21.3, "SrSn₀.₅Ti₀.₅O₃": 25.8}, "atoms_held": [1, 3, 6, 8, 11, 14, 17, 20, 23, 26, 29, 31, 34, 36, 39, 42, 45, 48, 51, 53, 56, 59, 63, 66, 70, 73, 76, 79, 82, 85, 89, 92, 95, 98, 102, 105, 108, 111, 115, 118], "structure_before_relaxing_A": {"symbols": ["O", "O", "O", "O", "O", "O", "O", "O", "O", "O", "O", "O", "O", "O", "O", "O", "O", "O", "O", "O", "O", "O", "O", "O", "O", "O", "O", "O", "O", "O", "O", "O", "O", "Ti", "Ti", "Ti", "Ti", "Ti", "Ti", "Ti", "Ti", "Ti", "Ti", "Ti", "Sr", "Sr", "Sr", "Pb", "Pb", "Pb", "Sr", "Sr", "Pb", "Pb", "Pb", "O", "O", "O", "O", "O", "O", "O", "O", "O", "O", "O", "O", "O", "O", "O", "O", "O", "O", "O", "O", "O", "O", "O", "O", "O", "O", "O", "O", "O", "O", "O", "O", "O", "O", "O", "O", "O", "O", "O", "Sn", "Sn", "Sn", "Ti", "Ti", "Ti", "Ti", "Ti", "Ti", "Ti", "Sn", "Sn", "Sn", "Sr", "Sr", "Sr", "Sr", "Sr", "Sr", "Sr", "Sr", "Sr", "Sr", "Sr", "Sr", "Sr"], "cell": [[5.643, 0.0, 0.0], [0.0, 5.643, 0.0], [-0.023946, 0.0, 47.046536]], "positions": [[1.400657, 1.39687, 46.934676], [1.424603, 1.39687, 7.629526], [1.424603, 1.39687, 15.370913], [4.214669, 1.393126, 7.840774], [4.214669, 1.393126, 15.582161], [1.404385, 4.249874, 46.94715], [1.428331, 4.249874, 7.642], [1.428331, 4.249874, 15.383387], [4.218397, 4.24613, 7.853248], [4.218397, 4.24613, 15.594635], [0.151615, 0.008432, 1.935347], [0.151615, 0.008432, 9.676734], [0.151615, 0.008432, 17.418121], [2.684405, 2.812428, 1.935347], [2.684405, 2.812428, 9.676734], [2.684405, 2.812428, 17.418121], [1.424603, 1.39687, 3.982554], [1.424603, 1.39687, 11.723941], [1.424603, 1.39687, 19.465328], [4.214669, 1.393126, 3.771306], [4.214669, 1.393126, 11.512693], [4.214669, 1.393126, 19.25408], [1.428331, 4.249874, 3.97008], [1.428331, 4.249874, 11.711467], [1.428331, 4.249874, 19.452854], [4.218397, 4.24613, 3.758833], [4.218397, 4.24613, 11.50022], [4.218397, 4.24613, 19.241607], [5.491385, 5.634568, 5.80604], [5.491385, 5.634568, 13.547427], [2.958595, 2.830572, 5.80604], [2.958595, 2.830572, 13.547427], [2.958595, 2.830572, 21.288814], [-0.0, -0.0, 0.0], [-0.0, -0.0, 7.741387], [-0.0, -0.0, 15.482774], [2.8215, 2.8215, 7.741387], [2.8215, 2.8215, 15.482774], [-0.0, -0.0, 3.870693], [-0.0, -0.0, 11.61208], [-0.0, -0.0, 19.353467], [2.8215, 2.8215, 3.870693], [2.8215, 2.8215, 11.61208], [2.8215, 2.8215, 19.353467], [2.808075, 0.000904, 1.935347], [2.808075, 0.000904, 9.676734], [2.808075, 0.000904, 17.418121], [5.605757, 2.822831, 1.935347], [5.605757, 2.822831, 9.676734], [5.605757, 2.822831, 17.418121], [2.834925, 5.642096, 5.80604], [2.834925, 5.642096, 13.547427], [0.037243, 2.820169, 5.80604], [0.037243, 2.820169, 13.547427], [0.037243, 2.820169, 21.288814], [1.358641, 1.524858, 23.060778], [1.351273, 1.524858, 30.986231], [1.343905, 1.524858, 38.911684], [4.114382, 1.357916, 23.481615], [4.107014, 1.357916, 31.407068], [4.099646, 1.357916, 39.332521], [4.116224, 1.357916, 0.211437], [1.524934, 4.285084, 23.058741], [1.517566, 4.285084, 30.984194], [1.510198, 4.285084, 38.909647], [4.280675, 4.118142, 23.479578], [4.273307, 4.118142, 31.405031], [4.265939, 4.118142, 39.330484], [4.282517, 4.118142, 0.2094], [0.283641, 0.023238, 25.297621], [0.276273, 0.023238, 33.223074], [0.268905, 0.023238, 41.148527], [2.530491, 2.844738, 25.205461], [2.523123, 2.844738, 33.130914], [2.515755, 2.844738, 41.056367], [1.289198, 1.463584, 27.444341], [1.28183, 1.463584, 35.369794], [1.274462, 1.463584, 43.295247], [4.176457, 1.296642, 27.023505], [4.169089, 1.296642, 34.948958], [4.161721, 1.296642, 42.874411], [1.455491, 4.346358, 27.442304], [1.448123, 4.346358, 35.367757], [1.440755, 4.346358, 43.29321], [4.34275, 4.179416, 27.021468], [4.335382, 4.179416, 34.946921], [4.328014, 4.179416, 42.872374], [5.355675, 5.619762, 21.242735], [5.348307, 5.619762, 29.168188], [5.340939, 5.619762, 37.093641], [5.333571, 5.619762, 45.019094], [3.101457, 2.798262, 29.260348], [3.094089, 2.798262, 37.185801], [3.086721, 2.798262, 45.111254], [-0.001842, -0.0, 23.270178], [-0.00921, -0.0, 31.195631], [-0.016578, -0.0, 39.121084], [2.819658, 2.8215, 23.270178], [2.81229, 2.8215, 31.195631], [2.804922, 2.8215, 39.121084], [2.8215, 2.8215, 0.0], [-0.005526, -0.0, 27.232904], [-0.012894, -0.0, 35.158357], [-0.020262, -0.0, 43.08381], [2.815974, 2.8215, 27.232904], [2.808606, 2.8215, 35.158357], [2.801238, 2.8215, 43.08381], [2.83399, 5.584699, 25.251026], [2.826622, 5.584699, 33.176479], [2.819254, 5.584699, 41.101932], [5.623142, 2.763199, 25.252057], [5.615774, 2.763199, 33.17751], [5.608406, 2.763199, 41.102963], [2.805326, 0.058301, 21.28933], [2.797958, 0.058301, 29.214783], [2.79059, 0.058301, 37.140236], [2.783222, 0.058301, 45.065689], [0.008806, 2.879801, 29.213752], [0.001438, 2.879801, 37.139205], [-0.00593, 2.879801, 45.064658]]}, "structure_after_relaxing_A": {"symbols": ["O", "O", "O", "O", "O", "O", "O", "O", "O", "O", "O", "O", "O", "O", "O", "O", "O", "O", "O", "O", "O", "O", "O", "O", "O", "O", "O", "O", "O", "O", "O", "O", "O", "Ti", "Ti", "Ti", "Ti", "Ti", "Ti", "Ti", "Ti", "Ti", "Ti", "Ti", "Sr", "Sr", "Sr", "Pb", "Pb", "Pb", "Sr", "Sr", "Pb", "Pb", "Pb", "O", "O", "O", "O", "O", "O", "O", "O", "O", "O", "O", "O", "O", "O", "O", "O", "O", "O", "O", "O", "O", "O", "O", "O", "O", "O", "O", "O", "O", "O", "O", "O", "O", "O", "O", "O", "O", "O", "O", "Sn", "Sn", "Sn", "Ti", "Ti", "Ti", "Ti", "Ti", "Ti", "Ti", "Sn", "Sn", "Sn", "Sr", "Sr", "Sr", "Sr", "Sr", "Sr", "Sr", "Sr", "Sr", "Sr", "Sr", "Sr", "Sr"], "cell": [[5.643, 0.0, 0.0], [0.0, 5.643, 0.0], [-0.023946, 0.0, 47.046536]], "positions": [[1.37157, 1.363274, 46.869089], [1.424603, 1.39687, 7.629526], [1.367377, 1.494495, 15.388925], [4.214669, 1.393126, 7.840774], [4.139749, 1.391063, 15.578233], [1.416353, 4.20111, 46.891993], [1.428331, 4.249874, 7.642], [1.435398, 4.338711, 15.38139], [4.218397, 4.24613, 7.853248], [4.229562, 4.261008, 15.57336], [0.164134, -0.102367, 1.917058], [0.151615, 0.008432, 9.676734], [0.125205, 0.086667, 17.421035], [2.675101, 2.756844, 1.912549], [2.684405, 2.812428, 9.676734], [2.624547, 2.869423, 17.423009], [1.438903, 1.323364, 3.968253], [1.424603, 1.39687, 11.723941], [1.337624, 1.454433, 19.461519], [4.224246, 1.346342, 3.780028], [4.214669, 1.393126, 11.512693], [4.12778, 1.389999, 19.229581], [1.42064, 4.174944, 3.958558], [1.428331, 4.249874, 11.711467], [1.411801, 4.323488, 19.479452], [4.187213, 4.20613, 3.729019], [4.218397, 4.24613, 11.50022], [4.18955, 4.257297, 19.260706], [5.491833, 5.54112, 5.796249], [5.491385, 5.634568, 13.547427], [2.962067, 2.817555, 5.803137], [2.958595, 2.830572, 13.547427], [2.911017, 2.808096, 21.306101], [-0.015147, 0.159707, -0.052836], [0.0, 0.0, 7.741387], [0.018012, -0.129458, 15.475772], [2.8215, 2.8215, 7.741387], [2.876176, 2.726604, 15.491531], [0.001586, 0.171694, 3.853215], [0.0, 0.0, 11.61208], [0.071176, -0.074247, 19.363568], [2.819419, 2.937665, 3.85586], [2.8215, 2.8215, 11.61208], [2.979026, 2.794832, 19.368382], [2.804111, 0.122017, 1.914805], [2.808075, 0.000904, 9.676734], [2.858346, -0.084002, 17.413054], [5.629542, 3.089026, 1.929555], [5.605757, 2.822831, 9.676734], [5.804704, 2.615126, 17.412998], [2.837294, 5.708412, 5.809735], [2.834925, 5.642096, 13.547427], [0.019813, 2.987466, 5.815946], [0.037243, 2.820169, 13.547427], [0.238724, 2.731771, 21.26963], [1.376131, 1.494067, 23.120702], [1.351273, 1.524858, 30.986231], [1.336693, 1.528152, 38.917343], [4.116759, 1.364304, 23.48086], [4.107014, 1.357916, 31.407068], [4.089868, 1.346728, 39.330088], [4.224846, 1.347608, 0.062454], [1.516905, 4.273533, 23.118048], [1.517566, 4.285084, 30.984194], [1.515688, 4.288042, 38.920184], [4.234686, 4.14919, 23.48219], [4.273307, 4.118142, 31.405031], [4.271773, 4.106728, 39.332374], [4.212889, 4.199741, 0.104002], [0.261359, 0.012868, 25.310746], [0.276273, 0.023238, 33.223074], [0.247469, 0.027913, 41.158719], [2.543344, 2.831222, 25.21807], [2.523123, 2.844738, 33.130914], [2.528606, 2.837183, 41.064677], [1.287155, 1.463974, 27.44358], [1.28183, 1.463584, 35.369794], [1.213103, 1.509316, 43.292071], [4.173671, 1.290961, 27.037464], [4.169089, 1.296642, 34.948958], [4.108395, 1.239771, 42.929369], [1.460746, 4.347668, 27.443562], [1.448123, 4.346358, 35.367757], [1.483106, 4.391166, 43.27701], [4.348011, 4.170718, 27.032309], [4.335382, 4.179416, 34.946921], [4.368262, 4.131502, 42.921028], [5.410925, 5.716742, 21.266103], [5.348364, 5.616998, 29.172327], [5.340939, 5.619762, 37.093641], [5.414112, 5.58768, 45.070531], [3.101386, 2.796149, 29.265403], [3.094089, 2.798262, 37.185801], [3.024227, 2.783374, 45.113127], [0.003116, -0.018603, 23.286152], [-0.00921, 0.0, 31.195631], [-0.018078, -0.003864, 39.12648], [2.854524, 2.81716, 23.293876], [2.81229, 2.8215, 31.195631], [2.80712, 2.815543, 39.122547], [2.816534, 2.950217, -0.014749], [-0.01137, -0.000386, 27.240815], [-0.012894, 0.0, 35.158357], [-0.011479, 0.000523, 43.106248], [2.818512, 2.820764, 27.242117], [2.808606, 2.8215, 35.158357], [2.792909, 2.816968, 43.091779], [2.821002, 5.591164, 25.263179], [2.826622, 5.584699, 33.176479], [2.817414, 5.567817, 41.113223], [5.639009, 2.768215, 25.250802], [5.615774, 2.763199, 33.17751], [5.607466, 2.750028, 41.118532], [2.861672, -0.001226, 21.282434], [2.797016, 0.058935, 29.219181], [2.79059, 0.058301, 37.140236], [2.799503, 0.07758, 45.096546], [0.00941, 2.880897, 29.21547], [0.001438, 2.879801, 37.139205], [-0.026044, 2.92253, 45.110062]]}}, "run_times": ["r²SCAN relaxation of a strained layer in the DFT code, 4 runs (20 atoms): 40 to 102 s each on 16 vCPUs (AMD EPYC).", "r²SCAN bands and permittivity of a strained layer in the DFT code, 2 runs (20 atoms): 66 to 108 s each on 16 vCPUs (AMD EPYC, Intel Xeon).", "r²SCAN, HSE06, dielectric-dependent hybrid and spin–orbit levels of a strained layer in the DFT code, 2 runs (20 atoms): 169 to 211 s each on 16 vCPUs (AMD EPYC, Intel Xeon).", "r²SCAN relaxation of the superlattice (120 atoms): 447 s on 16 vCPUs (AMD EPYC)."]}